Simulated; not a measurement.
{"material": "amorphous SiO₂/largely crystalline HfO₂ with an oxide layer of Hg, at 10.9×10¹⁴ cations/cm²", "family": "thinner and thicker dipole layers between amorphous silica and largely crystalline hafnia", "design": {"dopant": "Hg", "codopant": null, "share": 50, "cations": 12}, "added_cations_1e14_per_cm2": {"Hg": 10.88}, "method": "Learned potentials made this structure. NEP89 quenched the two films, and PET-MAD relaxed them, and then, with every mass set to 25 u, melted the middle of the stack at 5000 K, held it at 3200 K for 4.5 ps, cooled it to 1400 K in 9 ps and then to 100 K, and relaxed it. r²SCAN at 500 eV (PAW, Γ point, dipole correction) then relaxed it for up to 12 steps, towards 0.12 eV/Å. Atoms tagged 0 stayed where the potentials put them, and those tagged 2 moved as one body. The undoped stacks' and crystalline oxides' values were calculated beforehand in the DFT code, with the same PAW files. A threshold shift is the vacuum step of a blank, which is the same stack with a layer of HfO₂, less this stack's. The blank's layer has as many cations as this one. What HSE06 adds to the blank is taken from a blank with eight. No cell was tested for whether bonds still join the silica to the hafnia.", "check_against_measurements": "At this dose the method failed its check. With La, Al and Y, mean shifts from the blank were 0.37 V off, where predicting no shift gives 0.29, though the three came out in the measured order. From the stack with no layer, which wasn't the check's zero, they were 0.20 V off. The measured values were interpolated or scaled from other doses, and the other elements and quantities are unchecked at this one. No measured shift was compared for Hg.", "limits": "There is no silicon channel, gate metal or fixed charge, and the layer was put at the interface by hand. The potentials have no explicit long-range electrostatics. PET-MAD's energies favour large dipoles more than r²SCAN's do, so it probably exaggerates differences between layers. The slab's free faces can set its gap. The melt's height is fixed by an assumed volume for each oxide, which the added thickness mostly repeats.", "note": "This is one small glass. Its step scatters from glass to glass by 0.6 to 1.2 V, depending on the layer, so only the mean of many is a prediction. A state's shares are as the DFT code divides it among the atoms, and another division would give other shares.", "zero_of_the_shifts": "The blank only adds HfO₂ to HfO₂, which should shift nothing, yet its vacuum step lies 0.41 ± 0.05 V from that of the stack with no layer, for an unknown cause. So the zero of these shifts is unsure by about that much, and those from the blank were mostly more negative than the measured ones.", "r2SCAN": {"vacuum_step_hafnia_less_silica_eV": -0.962, "slab_gap_eV": 1.926, "highest_filled_state_shares": {"Si": 0.0, "O": 0.93, "Hf": 0.05, "Hg": 0.03}, "lowest_empty_state_shares": {"Si": 0.01, "O": 0.48, "Hf": 0.04, "Hg": 0.47}, "threshold_shift_V": -0.973, "largest_force_left_eV_per_angstrom": 1.354, "dopants": {"Hg": {"effective_coordination_number": 2.29, "oxygen_bond_angstrom": 2.088, "share_of_its_oxygens_on_Si": 0.52, "share_of_its_oxygens_on_Hf": 0.43}}, "Si_O_Si_bridges": 41, "oxygens_on_one_Si": 14, "O_O_bonds": 1}, "structure_from_the_learned_potentials": {"cell_angstrom": [10.5, 10.5, 30.0], "elements": "Si O Si Si Si O O Si O O Si O O O O O Si O Si O O O O Si O Si Si O O O O Si O O O Si Si Si O O O Si Si Si Si O Si O O O O O O Si O O Si O O O O O O O O O Si O O Si O O Hf Hf O O O O Hf O Hf O O O O O O O Hf O O O O Hf Hf O O O Hf Hf O O Hf Hf O O O Hf O O O O O O O Hf Hf O Hf O O O O O O O O Hf O Hf O Hf Hf O O Hf O Hf O Hf O Hf Hf O Hg Hg Hg O Hg Hg Hg O O O O Hg O Hg O O O O O O Hg Hg Hg Hg", "tags": "000101000001100001110101011000110100001110110110101011000011010011101011212221211122111211212222122122212211221122212211112211121211211221221111111111111111111111111111", "positions_angstrom": [[4.517, 4.554, 6.006], [3.075, 4.313, 6.699], [4.161, 9.939, 6.023], [7.536, 8.314, 12.059], [8.043, 7.101, 6.089], [4.315, 0.641, 10.063], [4.951, 3.144, 5.349], [3.866, 0.668, 8.504], [1.1, 3.578, 8.366], [8.564, 9.489, 8.454], [5.426, 1.963, 6.366], [8.286, 0.61, 13.366], [0.577, 2.835, 12.694], [9.339, 2.092, 8.094], [1.422, 2.11, 6.259], [8.844, 5.83, 5.492], [1.598, 0.598, 6.839], [7.271, 9.066, 10.634], [5.725, 1.44, 10.311], [8.866, 0.637, 10.728], [9.036, 8.365, 6.151], [6.857, 6.842, 11.858], [6.899, 2.22, 6.932], [7.816, 9.05, 16.698], [2.257, 0.732, 8.318], [5.523, 6.389, 11.025], [7.907, 10.242, 9.717], [7.51, 6.721, 7.586], [4.508, 1.939, 7.72], [8.569, 0.456, 6.197], [2.023, 9.672, 13.247], [8.081, 1.375, 11.971], [5.689, 4.797, 7.113], [4.396, 2.67, 12.84], [2.621, 10.382, 5.804], [6.006, 6.187, 7.885], [9.541, 4.578, 6.208], [8.461, 1.982, 6.713], [6.216, 6.154, 16.591], [5.833, 6.0, 9.483], [5.657, 0.743, 14.258], [9.264, 9.726, 6.987], [4.423, 3.647, 11.548], [4.912, 6.344, 17.49], [1.624, 3.633, 6.813], [6.758, 0.795, 9.22], [4.889, 2.197, 14.342], [5.227, 0.574, 5.551], [9.087, 8.203, 12.44], [0.638, 4.596, 5.948], [2.95, 3.888, 11.001], [5.017, 7.252, 7.164], [6.489, 1.156, 11.707], [7.006, 10.386, 14.093], [9.304, 4.631, 7.841], [4.519, 5.859, 5.015], [5.155, 7.275, 5.538], [0.322, 10.137, 7.032], [6.395, 8.715, 17.334], [5.379, 3.009, 10.367], [6.736, 7.377, 5.154], [1.224, 7.199, 9.653], [4.384, 8.617, 5.116], [4.37, 9.854, 7.662], [4.345, 7.458, 10.973], [9.948, 3.616, 10.293], [9.915, 3.624, 11.92], [8.979, 3.137, 5.691], [3.664, 7.268, 16.884], [10.008, 3.449, 8.726], [5.178, 5.062, 11.961], [8.448, 2.921, 12.19], [3.629, 2.889, 23.465], [1.84, 7.16, 20.744], [8.872, 1.478, 22.98], [3.631, 1.517, 24.939], [1.882, 4.007, 23.163], [3.809, 0.16, 21.48], [0.13, 2.892, 23.46], [7.138, 2.428, 21.35], [5.499, 0.944, 20.837], [8.389, 9.852, 18.056], [5.377, 1.478, 22.979], [3.627, 6.776, 24.91], [3.504, 2.006, 15.165], [10.198, 5.216, 17.734], [7.413, 10.41, 20.625], [1.884, 9.263, 23.151], [5.052, 6.462, 20.899], [1.854, 9.754, 18.705], [7.129, 4.337, 24.984], [7.472, 4.225, 17.755], [3.626, 4.334, 24.985], [0.132, 8.147, 23.431], [5.377, 5.485, 24.549], [8.878, 4.004, 23.168], [7.015, 7.632, 21.169], [3.635, 9.573, 24.969], [8.882, 0.222, 24.557], [8.334, 5.958, 17.129], [5.377, 4.005, 23.173], [0.131, 4.337, 24.978], [7.132, 8.143, 23.435], [3.701, 3.711, 19.637], [0.128, 6.777, 24.903], [5.375, 6.732, 22.957], [3.486, 2.735, 21.346], [9.017, 6.681, 20.815], [5.386, 9.261, 23.154], [1.881, 6.736, 22.953], [2.746, 1.772, 19.1], [5.39, 2.3, 19.299], [7.126, 1.519, 24.94], [0.133, 9.574, 24.969], [0.131, 1.518, 24.93], [9.013, 1.247, 20.912], [3.633, 8.144, 23.433], [7.126, 6.777, 24.912], [7.078, 3.501, 19.531], [2.234, 9.352, 20.047], [5.369, 7.056, 18.972], [8.943, 2.417, 19.268], [8.873, 6.733, 22.954], [7.136, 9.574, 24.974], [5.258, 9.94, 19.407], [3.233, 5.539, 20.557], [0.156, 0.239, 20.687], [1.881, 5.485, 24.542], [8.392, 7.253, 18.961], [7.126, 2.89, 23.466], [0.101, 2.785, 21.282], [6.931, 8.806, 19.36], [8.879, 5.484, 24.544], [1.196, 0.089, 16.049], [5.572, 4.648, 20.246], [5.384, 0.222, 24.558], [1.885, 1.48, 22.978], [10.354, 4.004, 19.644], [8.882, 9.262, 23.152], [1.885, 0.223, 24.555], [1.607, 7.145, 18.752], [2.138, 0.897, 20.878], [1.824, 5.735, 17.536], [3.676, 7.868, 21.376], [10.357, 9.636, 18.488], [10.01, 1.342, 15.937], [1.19, 8.616, 15.686], [3.942, 5.015, 17.801], [2.119, 5.542, 10.279], [0.115, 5.789, 14.138], [1.402, 1.034, 12.897], [0.326, 5.641, 20.682], [8.48, 4.814, 20.313], [5.952, 3.284, 14.907], [8.756, 7.832, 16.274], [6.765, 5.242, 14.027], [6.694, 9.022, 13.265], [7.947, 2.836, 15.91], [1.743, 4.093, 18.784], [8.522, 5.24, 15.208], [0.023, 8.014, 21.312], [9.897, 5.178, 12.352], [7.662, 10.13, 15.526], [1.266, 6.535, 15.644], [10.372, 7.655, 11.009], [3.24, 8.675, 12.068], [3.062, 1.662, 17.1], [3.971, 9.082, 17.974]]}, "structure_after_r2SCAN": {"cell_angstrom": [10.5, 10.5, 30.0], "elements": "Si O Si Si Si O O Si O O Si O O O O O Si O Si O O O O Si O Si Si O O O O Si O O O Si Si Si O O O Si Si Si Si O Si O O O O O O Si O O Si O O O O O O O O O Si O O Si O O Hf Hf O O O O Hf O Hf O O O O O O O Hf O O O O Hf Hf O O O Hf Hf O O Hf Hf O O O Hf O O O O O O O Hf Hf O Hf O O O O O O O O Hf O Hf O Hf Hf O O Hf O Hf O Hf O Hf Hf O Hg Hg Hg O Hg Hg Hg O O O O Hg O Hg O O O O O O Hg Hg Hg Hg", "tags": "000101000001100001110101011000110100001110110110101011000011010011101011212221211122111211212222122122212211221122212211112211121211211221221111111111111111111111111111", "positions_angstrom": [[4.517, 4.554, 6.006], [3.075, 4.313, 6.699], [4.161, 9.939, 6.023], [7.395, 8.224, 12.158], [8.043, 7.101, 6.089], [4.297, 0.643, 10.061], [4.951, 3.144, 5.349], [3.866, 0.668, 8.504], [1.1, 3.578, 8.366], [8.564, 9.489, 8.454], [5.426, 1.963, 6.366], [8.118, 0.599, 13.43], [0.534, 2.785, 12.703], [9.339, 2.092, 8.094], [1.422, 2.11, 6.259], [8.844, 5.83, 5.492], [1.598, 0.598, 6.839], [7.338, 8.993, 10.703], [5.711, 1.429, 10.312], [8.835, 0.597, 10.796], [9.036, 8.365, 6.151], [6.722, 6.778, 11.898], [6.899, 2.22, 6.932], [7.336, 9.393, 16.82], [2.257, 0.732, 8.318], [5.432, 6.437, 10.971], [7.906, 10.18, 9.765], [7.51, 6.721, 7.586], [4.508, 1.939, 7.72], [8.569, 0.456, 6.197], [1.426, 9.421, 12.609], [8.02, 1.352, 12.015], [5.689, 4.797, 7.113], [4.211, 2.754, 12.771], [2.621, 10.382, 5.804], [6.006, 6.187, 7.885], [9.541, 4.578, 6.208], [8.461, 1.982, 6.713], [5.649, 6.634, 16.684], [5.844, 5.985, 9.463], [5.294, 0.675, 14.072], [9.264, 9.726, 6.987], [4.262, 3.64, 11.401], [4.346, 6.801, 17.634], [1.624, 3.633, 6.813], [6.75, 0.731, 9.257], [4.721, 2.202, 14.234], [5.227, 0.574, 5.551], [8.902, 8.1, 12.713], [0.638, 4.596, 5.948], [2.821, 3.65, 10.7], [5.017, 7.252, 7.164], [6.435, 1.148, 11.719], [6.737, 10.438, 14.054], [9.304, 4.631, 7.841], [4.519, 5.859, 5.015], [5.155, 7.275, 5.538], [0.322, 10.137, 7.032], [5.902, 9.105, 17.458], [5.368, 3.0, 10.354], [6.736, 7.377, 5.154], [1.309, 7.239, 10.142], [4.384, 8.617, 5.116], [4.37, 9.854, 7.662], [4.495, 7.722, 10.769], [9.938, 3.545, 10.292], [9.876, 3.591, 11.916], [8.979, 3.137, 5.691], [3.129, 7.698, 17.0], [10.008, 3.449, 8.726], [4.733, 5.164, 11.728], [8.433, 2.879, 12.212], [3.137, 3.234, 23.557], [1.36, 7.521, 20.848], [8.38, 1.823, 23.072], [3.139, 1.862, 25.032], [1.39, 4.352, 23.255], [3.294, 0.493, 21.564], [-0.362, 3.238, 23.553], [6.64, 2.821, 21.414], [4.953, 1.353, 20.93], [7.896, 10.229, 18.166], [4.886, 1.824, 23.071], [3.135, 7.122, 25.003], [3.436, 2.27, 15.244], [9.768, 5.557, 17.954], [6.921, 10.791, 20.752], [1.392, 9.609, 23.243], [4.571, 6.824, 21.008], [1.371, 10.069, 18.637], [6.638, 4.682, 25.076], [6.98, 4.543, 17.727], [3.134, 4.68, 25.078], [-0.359, 8.492, 23.524], [4.886, 5.83, 24.641], [8.386, 4.349, 23.261], [6.522, 8.001, 21.272], [3.143, 9.918, 25.062], [8.39, 0.568, 24.649], [8.004, 6.31, 17.363], [4.885, 4.35, 23.266], [-0.36, 4.682, 25.07], [6.64, 8.489, 23.528], [3.244, 4.076, 19.723], [-0.363, 7.122, 24.995], [4.883, 7.077, 23.049], [3.061, 3.051, 21.405], [8.542, 7.044, 20.933], [4.895, 9.607, 23.246], [1.39, 7.082, 23.045], [2.34, 2.081, 19.128], [4.92, 2.689, 19.34], [6.635, 1.864, 25.033], [-0.358, 9.92, 25.062], [-0.361, 1.863, 25.023], [8.511, 1.603, 21.009], [3.142, 8.49, 23.525], [6.635, 7.122, 25.004], [6.613, 3.862, 19.579], [1.752, 9.745, 20.02], [4.853, 7.473, 19.072], [8.471, 2.792, 19.366], [8.382, 7.078, 23.046], [6.644, 9.919, 25.067], [4.8, 10.373, 19.484], [2.769, 5.884, 20.664], [-0.347, 0.618, 20.675], [1.389, 5.83, 24.634], [7.931, 7.671, 19.103], [6.635, 3.236, 23.559], [-0.362, 3.114, 21.399], [6.459, 9.212, 19.493], [8.387, 5.83, 24.636], [1.213, 0.18, 15.503], [5.121, 5.048, 20.262], [4.892, 0.568, 24.65], [1.393, 1.826, 23.07], [9.918, 4.353, 19.807], [8.39, 9.607, 23.244], [1.393, 0.568, 24.648], [1.107, 7.458, 18.878], [1.646, 1.243, 20.942], [1.337, 6.07, 17.653], [3.189, 8.227, 21.454], [9.888, 10.018, 18.471], [10.021, 1.358, 15.696], [0.915, 8.718, 15.508], [3.459, 5.415, 17.882], [2.023, 5.431, 10.401], [-0.511, 5.847, 14.257], [1.072, 0.868, 12.622], [-0.154, 5.982, 20.852], [8.011, 5.207, 20.308], [6.046, 3.04, 14.706], [8.257, 8.136, 16.449], [5.762, 5.078, 15.261], [6.517, 9.016, 13.295], [8.328, 3.226, 16.36], [1.296, 4.417, 18.908], [8.187, 5.475, 15.551], [-0.451, 8.376, 21.4], [9.907, 5.154, 12.268], [7.227, 10.403, 15.592], [0.75, 6.689, 15.763], [10.347, 7.684, 11.39], [3.01, 8.648, 11.691], [2.936, 1.939, 17.166], [3.511, 9.59, 18.007]]}, "run_times": ["melt and quench of 2 cells with the learned potential PET-MAD, 64 runs (168 atoms): 2,185 to 7,542 s each on 4 vCPUs (AMD EPYC, Intel Xeon).", "r²SCAN relaxation, 117 runs (168 atoms): 182 to 1,627 s each on 16 vCPUs (AMD EPYC, Intel Xeon).", "HSE06 single point, 3 runs (168 atoms): 560 to 1,955 s each on 16 vCPUs (AMD EPYC, Intel Xeon)."]}